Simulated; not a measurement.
{"material": "amorphous AlN", "defect": "As in place of Al", "method": "These results are calculated by density functional theory, in the hybrid HSE06 unless a key names another functional. The film is modelled by 6 periodic cells, with no surface, which were chosen from 12 for a low energy and a wide gap. First the learned potential PET-MAD-S 1.6 quenched them from the melt at about 100 K/ps, with springs to keep hot anions from pairing. r²SCAN then aged each by keeping whichever of over 100 local disturbances lowered it, and r²SCAN+rVV10 relaxed it to zero stress. Plain r²SCAN then relaxed its atoms once more. Each site is a random Al atom of a cell. The film only relaxes about the defect, and isn't melted or annealed with it, so an impurity that was there during growth may be bonded otherwise. Our plane-wave PAW DFT code relaxed each charge at fixed volume and spin, first in r²SCAN (500 eV) from distorted starts and from the neighbouring charges' structures, and then in HSE06 (450 eV) from the best of those, at the k-point (¼, ¼, ¼), with Γ too for the band edges. Spin–orbit coupling and zero-point motion are left out. Charged cells have Kumagai and Oba's correction, and vertical levels that of Gake et al., both in our own code, with the film's dielectric constants from perturbation theory in r²SCAN, at Γ in one to three of its cells.", "known_error": "In our tests, mostly on vacancies, H and main-group guests in oxides and nitrides, a site's thermodynamic level in HSE06 moved by 0.05 eV in VASP at the same structures (root mean square), by 0.2 in a cell four times as large, and by 0.2 with 60% more starts, which moved a mean of six sites by 0.1. Most hardly moved, and a few by 1 eV or more. Those starts moved HSE06's vertical levels by 0.4 eV, and formation energies in both HSE06 and r²SCAN by 0.2, apart from two sites in Si₃N₄. Where we compared them, HSE06's gaps of such cells lay from about 1.5 eV under measured ones (SiO₂ and AlN) to about 1 over (Nb₂O₅), so whether a level near an edge is in a real film's gap isn't settled.", "check_against_measurements": "We found no measured level of an identified defect in an amorphous nitride. In HSE06, eleven vertical levels in amorphous oxides were 0.9 eV from measured absorption, photoemission and detrapping energies (root mean square), which misses our bar of 0.6, though an absorption also has the attraction that these leave out. The error in a change was 1.2 eV, against 2.1 for predicting none. HSE06's thermodynamic levels in two silicate glasses failed against redox potentials in melts: under 80% of pairs were in order, and changes were worse than predicting none. A melt compensates each charge and these cells don't, and the errors follow the defect's charge, by about 1 eV for each unit.", "definitions": "A level is the Fermi level at which two relaxed charges are equal in energy, whatever barrier lies between them. A vertical level keeps the atoms of its first charge, and has no attraction between electron and hole. Each method's edges are its own highest filled and lowest empty levels of the same cell with nothing added. They can be tail states, and they and the film's own traps can lie on the miscoordinated atoms that a fast quench leaves. U is the level at which a charge gains an electron less that at which it loses one. It is given only at sites where every carrier is on or beside the defect, and the spin on the As changes in both steps with no bond between anions made or broken, so its mean needn't be the difference of the mean levels. A carrier counts as spread if under about half of it lies in a sphere of 15 atoms' volume. So small a cell can't hold a shallow, hydrogen-like state. A state with no unpaired electron is spin-restricted. Each method has its own state of each charge, which is the lowest that it found, except that one with a spread carrier has to be 0.7 eV lower to count, and one with a carrier trapped elsewhere 0.5 eV. Charges that weren't tried can be lower, as the film itself can trap further carriers. A bond is any contact within 0.45 Å of the covalent radii's sum that no third atom bridges at over 80°. Formation energies have the Fermi level at the method's own valence edge, and exchange atoms with black As and fcc Al. They leave out what the glass itself gained, where undoing the defect shows a gain. If the As held all the change, its formal valence would be the charge plus 3. An atom's spin or share is that in its Voronoi cell.", "charges_tried": ["+2", "+1", "0", "−1"], "site": "4 of 6", "place_angstrom": [7.61, 7.32, 9.14], "bonds_of_the_Al_that_was_there_in_r2scan": "N at 1.87, N at 1.88, N at 1.90, N at 1.97 Å", "the_host_cells_atoms_by_number_of_bonds_in_r2scan": {"Al": {"3": 1, "4": 46, "5": 7}, "N": {"3": 2, "4": 48, "5": 4}}, "structure_before_relaxing_made_from_the_r2scan_host": {"lattice_angstrom": [[10.64, 0.032, 0.076], [0.032, 10.43, -0.013], [0.077, -0.012, 10.576]], "positions_angstrom": {"Al1": [0.08, 3.07, 1.51], "Al2": [3.07, 3.38, 2.06], "Al3": [1.9, 0.42, 2.37], "Al4": [6.91, 9.7, 7.5], "Al5": [1.07, 4.01, 9.24], "Al6": [3.05, 5.89, 10.3], "Al7": [10.5, 1.34, 9.67], "Al8": [6.31, 9.8, 10.33], "Al9": [8.02, 2.43, 0.24], "Al10": [1.27, 5.25, 1.97], "Al11": [1.9, 6.52, 4.48], "Al12": [4.07, 3.33, 9.37], "Al13": [9.0, 4.56, 8.73], "Al14": [5.57, 10.04, 2.49], "Al15": [0.2, 6.33, 6.88], "Al16": [3.34, 9.03, 0.44], "Al17": [6.84, 1.03, 5.59], "Al18": [6.19, 1.98, 8.67], "Al19": [9.83, 1.32, 5.18], "Al20": [0.32, 9.42, 4.92], "Al21": [7.14, 7.57, 1.67], "Al22": [8.48, 9.58, 3.5], "Al23": [8.55, 4.41, 5.58], "Al24": [6.03, 8.56, 4.52], "Al25": [3.07, 5.5, 7.19], "Al26": [9.64, 6.77, 3.81], "Al27": [3.93, 2.73, 6.53], "Al28": [3.9, 0.07, 8.43], "Al29": [5.58, 2.26, 0.91], "Al30": [10.1, 0.77, 2.19], "Al31": [7.27, 4.97, 2.44], "Al32": [9.98, 9.31, 7.76], "Al33": [0.58, 8.18, 1.86], "Al34": [7.62, 2.28, 3.06], "Al35": [5.61, 3.94, 4.78], "Al36": [4.65, 7.67, 8.6], "Al37": [6.13, 4.9, 7.8], "Al38": [1.31, 8.48, 9.44], "Al39": [6.55, 5.11, 10.47], "Al40": [1.56, 1.09, 7.09], "Al41": [4.76, 6.52, 5.56], "Al42": [9.36, 9.02, 0.22], "Al43": [3.12, 8.49, 3.56], "Al44": [0.72, 3.85, 6.39], "Al45": [4.42, 5.67, 2.53], "Al46": [8.21, 7.48, 5.93], "Al47": [4.45, 10.44, 5.56], "Al48": [2.36, 1.4, 10.29], "Al49": [4.65, 2.03, 3.53], "Al50": [9.65, 6.08, 0.57], "Al51": [1.67, 2.32, 4.13], "Al52": [2.36, 8.47, 6.65], "Al53": [8.63, 2.49, 7.47], "N54": [3.01, 5.25, 1.38], "N55": [9.71, 9.47, 2.03], "N56": [10.6, 0.18, 6.51], "N57": [4.95, 9.48, 0.95], "N58": [7.79, 4.22, 7.28], "N59": [4.72, 4.62, 6.38], "N60": [1.64, 5.47, 5.97], "N61": [10.68, 4.83, 8.02], "N62": [0.83, 1.36, 0.94], "N63": [3.75, 7.24, 6.98], "N64": [3.74, 6.7, 3.94], "N65": [1.8, 8.37, 4.89], "N66": [5.96, 6.11, 1.59], "N67": [8.29, 8.37, 7.62], "N68": [3.0, 1.65, 3.05], "N69": [4.53, 3.91, 3.27], "N70": [0.29, 4.58, 0.42], "N71": [9.78, 2.97, 5.95], "N72": [6.18, 9.81, 5.86], "N73": [5.14, 1.95, 5.31], "N74": [9.07, 2.22, 1.83], "N75": [2.22, 9.07, 2.0], "N76": [7.67, 8.48, 10.61], "N77": [9.43, 6.05, 5.59], "N78": [1.22, 3.64, 2.88], "N79": [6.49, 6.97, 5.33], "N80": [6.93, 3.66, 1.12], "N81": [2.08, 2.57, 5.98], "N82": [2.85, 4.7, 8.9], "N83": [5.98, 6.44, 8.87], "N84": [4.34, 1.9, 8.16], "N85": [7.38, 3.95, 4.11], "N86": [0.79, 7.99, 7.64], "N87": [1.35, 2.11, 8.81], "N88": [9.18, 2.68, 9.31], "N89": [6.01, 1.41, 2.54], "N90": [8.37, 5.76, 9.91], "N91": [7.35, 1.2, 7.38], "N92": [10.2, 10.01, 9.45], "N93": [0.72, 6.65, 3.0], "N94": [8.64, 6.3, 2.25], "N95": [5.84, 3.79, 9.25], "N96": [2.64, 10.11, 9.72], "N97": [5.47, 9.42, 8.65], "N98": [0.48, 0.73, 3.77], "N99": [3.13, 7.59, 9.82], "N100": [10.71, 7.64, 0.24], "N101": [6.7, 1.21, 10.29], "N102": [3.04, 10.24, 6.79], "N103": [3.68, 2.52, 0.43], "N104": [9.35, 8.5, 4.69], "N105": [8.22, 0.94, 4.32], "N106": [6.93, 8.87, 2.96], "N107": [4.47, 9.58, 3.95], "As108": [7.61, 7.32, 9.14]}}, "gap_in_hse06_ev": 3.6, "gap_in_r2scan_ev": 2.86, "levels": [{"charges": "+2/+1", "above_valence_edge_in_hse06_ev": 1.74, "below_conduction_edge_in_hse06_ev": 1.86, "above_valence_edge_in_r2scan_ev": 1.01}, {"charges": "+1/0", "above_valence_edge_in_hse06_ev": 1.63, "below_conduction_edge_in_hse06_ev": 1.97, "above_valence_edge_in_r2scan_ev": 1.08}, {"charges": "0/−1", "above_valence_edge_in_hse06_ev": 3.06, "below_conduction_edge_in_hse06_ev": 0.54, "above_valence_edge_in_r2scan_ev": 2.42}, {"charges": "+2/0", "above_valence_edge_in_hse06_ev": 1.68, "below_conduction_edge_in_hse06_ev": 1.92, "above_valence_edge_in_r2scan_ev": 1.05}], "vertical_levels": [{"from_charge": "+2", "to_charge": "+1", "above_valence_edge_in_hse06_ev": 3.4, "below_conduction_edge_in_hse06_ev": 0.2}, {"from_charge": "+1", "to_charge": "+2", "above_valence_edge_in_hse06_ev": 0.13, "below_conduction_edge_in_hse06_ev": 3.47}, {"from_charge": "+1", "to_charge": "0", "above_valence_edge_in_hse06_ev": 2.71, "below_conduction_edge_in_hse06_ev": 0.89}, {"from_charge": "0", "to_charge": "+1", "above_valence_edge_in_hse06_ev": 0.72, "below_conduction_edge_in_hse06_ev": 2.88}, {"from_charge": "−1", "to_charge": "0", "above_valence_edge_in_hse06_ev": 1.35, "below_conduction_edge_in_hse06_ev": 2.25}], "u_by_charge_in_hse06_ev": {"+1": -0.11, "0": 1.44}, "gained_by_the_glass_itself_in_hse06_ev": 0.15, "gained_by_the_glass_itself_in_r2scan_ev": 0.15, "states_in_hse06": [{"charge": "+2", "unpaired_electrons": 0, "lowest_of_the_charges_tried_at_fermi_levels": "below 1.68 eV", "formation_energy_in_r2scan_ev": 2.8, "correction_included_in_hse06_ev": 1.05, "bonds_of_the_added_As": "N at 1.78, N at 1.80, N at 1.82, N at 1.87 Å", "unpaired_electrons_tried_in_either_method": [0], "starts": {"HSE06": 1, "r²SCAN": 13}, "largest_force_ev_per_angstrom": 0.016, "relaxed_positions_of_atoms_that_moved_over_0.15_angstrom": {"Al21": [6.49, 7.87, 1.47], "N57": [5.13, 9.19, 1.0], "N83": [6.08, 6.56, 8.81], "N94": [8.86, 6.02, 2.3]}}, {"charge": "+1", "unpaired_electrons": 1, "carriers": "on or beside the defect", "formation_energy_in_r2scan_ev": 3.81, "correction_included_in_hse06_ev": 0.33, "bonds_of_the_added_As": "N at 1.83, N at 1.87, N at 1.92, N at 2.21 Å", "atoms_with_most_spin": [{"atom": "N67", "spin": 0.35, "from_the_added_atom_angstrom": 2.2, "bonds": "Al at 1.86, Al at 1.90, Al at 1.91, As at 2.21 Å"}, {"atom": "As108", "spin": 0.27}, {"atom": "N90", "spin": 0.2, "from_the_added_atom_angstrom": 1.9, "bonds": "Al at 1.85, Al at 1.90, As at 1.92, Al at 1.97 Å"}], "unpaired_electrons_tried_in_either_method": [1], "starts": {"HSE06": 1, "r²SCAN": 19}, "largest_force_ev_per_angstrom": 0.009, "relaxed_positions_of_atoms_that_moved_over_0.15_angstrom": {"Al21": [6.51, 7.84, 1.45], "N57": [5.14, 9.16, 0.97], "N67": [8.33, 8.59, 7.45], "N90": [8.34, 5.64, 10.05], "N94": [8.89, 5.96, 2.36], "As108": [7.77, 7.2, 9.08]}}, {"charge": "0", "unpaired_electrons": 0, "carriers": "on or beside the defect", "lowest_of_the_charges_tried_at_fermi_levels": "above 1.68 eV and below 3.06 eV", "formation_energy_in_r2scan_ev": 4.89, "bonds_of_the_added_As": "N at 1.88, N at 1.93, N at 1.93 Å", "unpaired_electrons_tried_in_either_method": [0, 2], "starts": {"HSE06": 1, "r²SCAN": 31}, "largest_force_ev_per_angstrom": 0.049, "relaxed_positions_of_atoms_that_moved_over_0.15_angstrom": {"Al21": [6.52, 7.83, 1.44], "Al39": [6.53, 5.01, 10.62], "Al50": [9.67, 5.96, 0.7], "N57": [5.14, 9.14, 0.95], "N67": [8.38, 8.78, 7.28], "N76": [7.67, 8.37, 10.49], "N90": [8.31, 5.54, 10.15], "N94": [8.91, 5.92, 2.4], "N104": [9.44, 8.47, 4.56], "As108": [7.84, 7.07, 9.08]}}, {"charge": "−1", "unpaired_electrons": 1, "carriers": "on or beside the defect", "lowest_of_the_charges_tried_at_fermi_levels": "above 3.06 eV", "formation_energy_in_r2scan_ev": 7.3, "correction_included_in_hse06_ev": 0.02, "bonds_of_the_added_As": "N at 1.94, N at 2.01, N at 2.29 Å", "atoms_with_most_spin": [{"atom": "As108", "spin": 0.55}], "unpaired_electrons_tried_in_either_method": [1], "starts": {"HSE06": 1, "r²SCAN": 29}, "largest_force_ev_per_angstrom": 0.021, "relaxed_positions_of_atoms_that_moved_over_0.15_angstrom": {"Al6": [3.54, 5.88, 10.18], "Al21": [6.52, 7.82, 1.45], "Al37": [6.06, 4.87, 7.97], "Al38": [1.24, 8.24, 9.47], "Al39": [6.46, 5.04, 10.63], "Al50": [9.61, 5.96, 0.71], "N57": [5.11, 9.09, 0.97], "N67": [8.41, 8.71, 7.35], "N80": [6.88, 3.59, 1.25], "N83": [5.33, 6.11, 9.34], "N90": [8.26, 5.59, 10.12], "N94": [8.9, 5.92, 2.42], "N95": [5.91, 3.64, 9.35], "N96": [2.86, 10.22, 9.83], "As108": [7.89, 7.21, 8.99]}}]}